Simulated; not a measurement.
{"film": "amorphous Ga–Zn oxide (Ga:Zn = 2:1)", "defect": "an oxygen vacancy", "method": "Plane-wave PAW DFT in VASP 6.6.1, with the potentials In_d, Ga_d_GW, Zn, O and H, at 450 eV, in a periodic amorphous cell of about 72 metal atoms, made self-consistent at the one k-point (¼, ¼, ¼). Each run begins with a rough one in PBEsol, which in a charged cell gives a BRMIX warning, as it starts from neutral atoms. Every run is a single point at a structure that r²SCAN relaxed in our DFT code, in a cell that a learned potential had quenched. A defect's structure is a minimum from a search about one site. It needn't be the lowest there, nor its charge the stable one. The cell has one defect for about 100 O, and a uniform background cancels any charge. Its O are matched to the perfect film's by the least movement, which also names any vacant site, and a distance from the defect is from the nearest of that site and its H. The O K edge is the absorption of X-rays by one O's 1s electron, in the dipole approximation, as the mean of three polarisations. The cell is made self-consistent, without spin, with a whole 1s electron or half of one taken from that O and from the cell, in the meta-GGA r²SCAN or LAK. With that density held, the empty levels are found at four special k-points. A line's energy is its level, plus the cost in total energy of the whole hole in the same functional, plus one constant for each method, which puts crystalline ZnO's highest peak at 537.6 eV, the median of seven published spectra, which span 1.1 eV. Lines are Gaussians, 1 eV wide at half height, and there are no vibrations or excitations of a second electron. Everything is for 528 to 548 eV. The edge is where the cross-section first reaches 0.25 Mb, the mean energy is weighted by it, and a peak is a maximum that stands out by 3% of the highest. An initial-state shift is the depth of r²SCAN's 1s level with no hole, less the mean in the perfect cell. For that, the levels of the half of the atoms that lie furthest from the defect are aligned with the perfect cell's. The O is the hydroxyl's, or at a vacancy the one within 4 Å whose level the vacancy changes most, up or down. It's compared with the O at the same site of the perfect film. A film's spectrum would be the mean over all its O. In, Ga and Zn count as bonded to O within 2.65, 2.35 and 2.5 Å, and to H within 2.45, 2.2 and 2.25, and H to O within 1.3.", "film's_making": "The film is modelled by 8 cubic, periodic and stoichiometric cells of 168 atoms, with no surface and no hydrogen of their own. A learned potential cooled each from a melt, at 10 K/ps from 1,900 to 700 K, at no pressure. r²SCAN relaxed the cells to zero pressure, though a cube keeps a shear stress of about 1 GPa, and aged them: it put a vacancy (neutral, and +2) or a proton at each O, or a hydride beside each metal atom, relaxed, undid that and relaxed again, and kept any form that was over 0.04 eV lower with no O–O or metal–metal bond. A wider search can still find lower ones. A sputtered or ALD film isn't made so, and its structure may differ.", "known_errors": "At three sites in r²SCAN with a whole hole, a 3×3×3 mesh in place of the four k-points changed the cross-section by 1% on average, and moved the edge and peaks by at most 0.1 eV, though a faint peak can come or go. No larger cell was tried, and no second code has repeated a spectrum.", "lab_check": "Six measured peaks of crystalline β-Ga₂O₃, In₂O₃ and Mg(OH)₂ were compared with our nearest ones. On the scale that we had fixed beforehand, from the highest peaks of ZnO and MgO, r²SCAN's with a whole hole were 1.0 eV off on average, or 30% of the peaks' spacing, which misses our bar of 15%. That matched different peaks of MgO, so after seeing the spectra we set the scale here on ZnO alone. On it the miss is 0.5 eV (15%) with a whole hole in either functional, which is no fresh test. Half a hole does as well on the oxides, but gives no separate first peak in the hydroxide. The heights weren't checked, and we found no measured spectrum of a film like these or of a defect.", "series": "O K edges: oxygen vacancies in amorphous Ga–Zn oxide (Ga:Zn = 2:1)", "cell": {"name": "cell 5, site 164", "atoms_with_no_defect": "Ga48 Zn24 O96", "side_Å": 12.79, "film's_density_g/cm³": 5.08}, "charge": "0", "metals_about_the_vacant_site_in_the_perfect_film": "Ga2Zn", "atoms_within_4_Å_of_the_defect_or_described_below,_by_their_numbers_in_this_cell,_xyz_in_Å": "the vacant site: 0.00 0.00 0.00; Ga 15: -0.36 1.22 -0.64; Ga 21: 1.31 -0.68 0.16; Zn 70: -1.41 -1.48 0.59; O 127: 0.36 -2.28 0.53; O 150: 2.14 0.34 1.60; O 93: -2.54 -0.71 -0.94; O 125: -2.09 1.86 0.06; O 130: -0.90 1.11 -2.43; O 85: 0.51 2.80 -0.23; O 72: -0.09 -1.67 -2.42; O 136: -2.39 -0.14 1.88; Zn 52: 1.27 2.32 1.54; Ga 46: -1.58 -0.60 -2.56; O 117: 0.15 1.29 2.97; O 116: 2.95 -1.56 -0.38; Ga 44: -3.39 0.51 0.26; Zn 57: 0.10 -3.33 -1.29; Ga 42: -1.68 1.18 3.03; Ga 0: 1.45 -0.01 3.57; O 110: 3.13 1.53 -1.70", "O": "atom 127", "is": "the most changed O within 4 Å", "neighbours_(and_how_many_O_each_metal_has)": "Ga at 1.91 Å (3 O), Zn at 1.94 Å (4 O), Zn at 2.11 Å (4 O), Zn at 2.13 Å (4 O)", "from_the_defect_Å": 2.37, "in_the_perfect_film": "Ga at 1.86 Å (4 O), Zn at 2.03 Å (4 O), Zn at 2.05 Å (4 O), Zn at 2.11 Å (5 O)", "moved_from_there_Å": 0.26, "initial-state_shift_in_r²SCAN_eV": 0.36, "of_which_the_change_from_the_perfect_film_eV": 0.29, "absorption_in_the_perfect_film": {"cross-section_in_Mb_at_every_0.5_eV_from_528_eV": {"r²SCAN, whole hole": "0.00 0.00 0.00 0.00 0.00 0.00 0.01 0.05 0.12 0.28 0.55 0.87 1.12 1.22 1.25 1.12 0.87 0.68 0.61 0.64 0.69 0.70 0.67 0.60 0.54 0.49 0.50 0.48 0.45 0.46 0.51 0.48 0.42 0.39 0.41 0.43 0.40 0.36 0.34 0.31 0.31", "r²SCAN, half a hole": "0.00 0.00 0.00 0.00 0.00 0.00 0.02 0.07 0.15 0.28 0.47 0.69 0.86 1.06 1.35 1.39 1.14 0.88 0.76 0.77 0.87 0.90 0.85 0.75 0.64 0.62 0.62 0.59 0.58 0.61 0.62 0.58 0.53 0.52 0.53 0.51 0.46 0.43 0.37 0.35 0.39", "LAK, whole hole": "0.00 0.00 0.00 0.00 0.00 0.00 0.02 0.06 0.15 0.33 0.61 0.90 1.09 1.16 1.19 1.04 0.80 0.63 0.60 0.65 0.68 0.65 0.62 0.56 0.48 0.45 0.48 0.47 0.45 0.46 0.48 0.46 0.42 0.40 0.42 0.42 0.38 0.35 0.33 0.30 0.32"}, "peaks_in_eV_(and_Mb)": {"r²SCAN, whole hole": "534.9 (1.25), 538.3 (0.71), 543.1 (0.51)", "r²SCAN, half a hole": "535.3 (1.42), 538.4 (0.90)", "LAK, whole hole": "534.9 (1.20), 537.9 (0.68)"}, "edge_eV": {"r²SCAN, whole hole": 532.43, "r²SCAN, half a hole": 532.41, "LAK, whole hole": 532.31}, "mean_energy_eV": {"r²SCAN, whole hole": 538.69, "r²SCAN, half a hole": 539.04, "LAK, whole hole": 538.64}}, "absorption_with_the_defect": {"cross-section_in_Mb_at_every_0.5_eV_from_528_eV": {"r²SCAN, whole hole": "0.00 0.00 0.00 0.00 0.00 0.00 0.00 0.05 0.23 0.50 0.69 0.87 1.00 0.98 1.02 1.23 1.20 0.94 0.76 0.69 0.66 0.64 0.56 0.45 0.35 0.30 0.30 0.30 0.29 0.31 0.33 0.36 0.39 0.43 0.51 0.60 0.61 0.57 0.46 0.37 0.34", "r²SCAN, half a hole": "0.00 0.00 0.00 0.00 0.00 0.00 0.03 0.11 0.29 0.49 0.59 0.77 0.93 0.96 1.08 1.31 1.37 1.24 1.07 0.93 0.91 0.89 0.76 0.59 0.45 0.41 0.39 0.36 0.37 0.39 0.40 0.41 0.42 0.50 0.61 0.68 0.72 0.62 0.48 0.40 0.42", "LAK, whole hole": "0.00 0.00 0.00 0.00 0.00 0.00 0.01 0.08 0.30 0.53 0.68 0.85 0.98 0.96 1.05 1.21 1.11 0.85 0.72 0.69 0.64 0.58 0.50 0.41 0.32 0.28 0.29 0.29 0.29 0.32 0.33 0.36 0.39 0.43 0.52 0.58 0.57 0.52 0.43 0.36 0.34"}, "peaks_in_eV_(and_Mb)": {"r²SCAN, whole hole": "534.2 (1.01), 535.7 (1.27), 545.8 (0.61)", "r²SCAN, half a hole": "535.8 (1.38), 545.9 (0.72)", "LAK, whole hole": "535.6 (1.22), 545.7 (0.58)"}, "edge_eV": {"r²SCAN, whole hole": 532.04, "r²SCAN, half a hole": 531.91, "LAK, whole hole": 531.91}, "mean_energy_eV": {"r²SCAN, whole hole": 538.69, "r²SCAN, half a hole": 538.85, "LAK, whole hole": 538.62}}, "change_from_the_perfect_film_eV": {"edge": {"r²SCAN, whole hole": -0.39, "r²SCAN, half a hole": -0.5, "LAK, whole hole": -0.4}, "mean energy": {"r²SCAN, whole hole": 0.0, "r²SCAN, half a hole": -0.19, "LAK, whole hole": -0.03}}, "run_times": ["r²SCAN ground state, with core levels and field gradients, in VASP, 2 runs (167 to 168 atoms): 392 to 681 s each on 16 vCPUs (AMD EPYC, Intel Xeon).", "r²SCAN single point with a core hole, and its absorption at that density, in VASP, 2 runs (167 to 168 atoms): 1,512 to 2,376 s each on 16 vCPUs (AMD EPYC, Intel Xeon).", "r²SCAN single point with half a core hole, and its absorption at that density, in VASP, 2 runs (167 to 168 atoms): 1,124 to 1,164 s each on 16 vCPUs (AMD EPYC, Intel Xeon).", "LAK single point with a core hole, and its absorption at that density, in VASP, 2 runs (167 to 168 atoms): 1,355 to 2,665 s each on 16 vCPUs (AMD EPYC).", "LAK ground state, with core levels and field gradients, in VASP, 2 runs (167 to 168 atoms): 919 to 1,211 s each on 16 vCPUs (AMD EPYC)."]}